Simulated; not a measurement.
{"material": "amorphous SiO₂/largely crystalline HfO₂ with an oxide layer of 75% Ta and 25% Be", "family": "dipole layers between amorphous silica and largely crystalline hafnia", "design": {"dopant": "Ta", "codopant": "Be", "share": 25}, "added_cations_1e14_per_cm2": {"Be": 1.81, "Ta": 5.44}, "method": "Learned potentials made this structure. NEP89 quenched the two films, and PET-MAD relaxed them, and then, with every mass set to 25 u, melted the middle of the stack at 5000 K, held it at 3200 K for 4.5 ps, cooled it to 1400 K in 9 ps and then to 100 K, and relaxed it. r²SCAN at 500 eV (PAW, Γ point, dipole correction) then relaxed it for up to 12 steps, towards 0.12 eV/Å. Atoms tagged 0 stayed where the potentials put them, and those tagged 2 moved as one body. The undoped stacks' and crystalline oxides' values were calculated beforehand in the DFT code, with the same PAW files. A threshold shift is the vacuum step of a blank, which is the same stack with a layer of HfO₂, less this stack's.", "check_against_measurements": "This method missed its check: for six elements, differences between mean shifts were 0.32 V off, where 0.25 was allowed and predicting no change gives 0.44. That supports a large change's direction, and not its size. The other quantities are unchecked. No measured shift was compared for Be.", "limits": "There is no silicon channel, gate metal or fixed charge, and the layer was put at the interface by hand. The potentials have no explicit long-range electrostatics. PET-MAD's energies favour large dipoles more than r²SCAN's do, so it probably exaggerates differences between layers. The slab's free faces can set its gap. The melt's height is fixed by an assumed volume for each oxide, which the added thickness mostly repeats.", "note": "This is one small glass. Its step scatters from glass to glass by 0.6 to 1.2 V, depending on the layer, so only the mean of many is a prediction. A state's shares are as the DFT code divides it among the atoms, and another division would give other shares.", "zero_of_the_shifts": "The blank only adds HfO₂ to HfO₂, which should shift nothing, yet its vacuum step lies 0.26 ± 0.05 V from that of the stack with no layer, for an unknown cause. So the zero of these shifts is unsure by about that much, and those from the blank were mostly more negative than the measured ones. This layer's mean shift is negative from the blank and positive from the stack with no layer, so the calculation doesn't show which way it moves a threshold.", "threshold_shift_of_all_cells_V": {"mean": -0.051, "standard_error": 0.069, "cells": 128, "mean_from_the_stack_with_no_layer": 0.214}, "r2SCAN": {"vacuum_step_hafnia_less_silica_eV": -2.163, "slab_gap_eV": 3.592, "highest_filled_state_shares": {"Si": 0.03, "O": 0.95, "Hf": 0.01, "Ta": 0.0, "Be": 0.01}, "lowest_empty_state_shares": {"Si": 0.0, "O": 0.32, "Hf": 0.06, "Ta": 0.61, "Be": 0.0}, "threshold_shift_V": 0.071, "largest_force_left_eV_per_angstrom": 0.517, "dopants": {"Be": {"effective_coordination_number": 2.83, "oxygen_bond_angstrom": 1.546, "share_of_its_oxygens_on_Si": 0.83, "share_of_its_oxygens_on_Hf": 0.33}, "Ta": {"effective_coordination_number": 5.23, "oxygen_bond_angstrom": 1.946, "share_of_its_oxygens_on_Si": 0.11, "share_of_its_oxygens_on_Hf": 0.67}}, "Si_O_Si_bridges": 45, "oxygens_on_one_Si": 7, "O_O_bonds": 0}, "structure_from_the_learned_potentials": {"cell_angstrom": [10.5, 10.5, 29.0], "elements": "Si O Si Si Si O O O O Si O O Si O O O O O Si O O Si O O Si Si O Si O Si O O O O Si O O Si O Si O O O Si Si O Si Si Si O Si O O O Si O O O O O O O O Si O O O O O Si O O O Hf Hf Hf Hf Hf Hf O Hf O Hf O O O O O Hf Hf O O O O Hf O O O Hf O O O O O Hf O O O O Hf Hf Hf Hf O O O O O O O O Hf O Hf O O O Hf O O O O Hf O O O O Hf O Hf O O Hf O O Ta O O O O Be Ta O Ta O O O O Ta O O O O O Ta Ta Be O O", "tags": "1111011000111011111000110010011000100100011110010011110001100100001101111212212111112121222112222111121212112122121122111121122111221122222212221111111111111111111111111", "positions_angstrom": [[9.096, 7.884, 11.854], [9.043, 9.083, 12.952], [6.291, 7.728, 11.601], [2.644, 7.871, 9.247], [8.864, 7.868, 6.249], [10.097, 2.08, 11.814], [3.318, 4.701, 12.138], [5.533, 2.681, 6.587], [7.373, 4.471, 5.947], [2.384, 2.802, 8.802], [0.634, 5.349, 14.538], [9.193, 3.782, 10.138], [4.796, 5.101, 11.693], [10.433, 10.126, 8.478], [3.251, 9.377, 9.227], [8.762, 1.221, 9.669], [9.011, 8.278, 10.259], [3.244, 1.59, 9.474], [7.904, 7.528, 9.31], [9.747, 3.645, 5.298], [7.304, 3.575, 8.391], [9.928, 2.061, 5.678], [5.152, 6.661, 12.02], [10.421, 7.004, 12.114], [4.35, 5.27, 8.707], [6.373, 3.944, 7.097], [2.102, 7.458, 10.688], [0.784, 9.171, 7.465], [3.167, 4.187, 8.587], [2.237, 5.059, 13.392], [1.011, 4.04, 12.627], [6.188, 0.344, 5.568], [8.029, 0.079, 7.413], [1.421, 7.861, 8.151], [1.129, 2.618, 11.647], [2.064, 2.247, 7.339], [4.922, 0.519, 7.921], [6.394, 2.628, 12.699], [10.311, 8.581, 6.328], [8.949, 4.845, 6.08], [3.718, 6.763, 8.786], [2.226, 6.693, 13.183], [7.702, 7.056, 12.104], [8.505, 4.538, 8.926], [4.112, 0.253, 9.28], [1.906, 10.106, 6.782], [2.13, 1.106, 6.206], [8.888, 2.345, 10.812], [5.07, 1.144, 6.42], [5.334, 5.141, 7.438], [5.042, 10.399, 12.092], [6.11, 9.163, 12.325], [5.144, 0.135, 10.487], [7.975, 5.93, 9.49], [7.746, 10.481, 5.808], [3.649, 1.097, 5.622], [9.071, 6.394, 5.574], [5.092, 4.908, 10.105], [5.812, 4.116, 12.508], [9.815, 1.931, 7.307], [0.899, 1.515, 5.207], [5.446, 1.345, 12.723], [9.45, 4.824, 7.636], [9.256, 0.728, 8.246], [8.181, 7.773, 7.734], [7.981, 8.925, 5.368], [3.066, 4.482, 14.695], [7.516, 2.357, 11.612], [8.751, 1.072, 5.09], [1.45, 7.693, 12.166], [6.455, 7.923, 9.962], [1.325, 3.03, 10.042], [2.006, 5.564, 17.004], [7.072, 9.149, 23.48], [4.042, 4.711, 16.372], [8.822, 6.565, 22.381], [5.32, 1.313, 22.379], [3.456, 4.864, 19.749], [5.32, 6.562, 22.383], [0.131, 6.53, 18.174], [5.331, 2.427, 18.666], [5.505, 9.072, 19.995], [8.758, 2.28, 18.377], [4.965, 0.534, 15.486], [1.819, 10.444, 23.85], [1.878, 0.693, 20.24], [0.075, 5.156, 21.902], [1.772, 3.873, 20.024], [0.072, 9.152, 23.481], [1.82, 6.563, 22.386], [0.068, 10.405, 21.897], [8.974, 8.978, 19.641], [5.227, 1.079, 20.25], [3.569, 10.4, 21.895], [0.072, 3.899, 23.483], [7.072, 2.426, 22.091], [1.819, 2.75, 23.907], [6.844, 6.349, 18.234], [7.549, 5.659, 14.907], [8.827, 1.117, 20.145], [8.783, 6.013, 20.13], [8.822, 8.0, 23.908], [8.483, 2.089, 16.414], [5.32, 10.442, 23.852], [6.879, 5.134, 19.848], [0.072, 7.682, 22.091], [0.541, 2.966, 15.927], [2.43, 8.424, 16.537], [8.819, 10.442, 23.856], [3.641, 10.215, 19.868], [8.822, 1.314, 22.381], [3.572, 9.149, 23.479], [0.1, 10.247, 19.729], [1.821, 8.003, 23.91], [9.988, 3.868, 18.374], [4.934, 8.601, 16.889], [7.073, 10.399, 21.895], [3.57, 7.675, 22.094], [2.129, 0.513, 15.98], [5.285, 6.422, 20.25], [4.009, 6.24, 18.019], [7.224, 10.117, 19.666], [0.071, 2.433, 22.088], [0.268, 5.126, 19.783], [1.93, 6.403, 20.071], [7.072, 7.676, 22.092], [8.818, 5.191, 23.853], [0.2, 4.916, 16.398], [5.205, 3.849, 20.142], [7.077, 8.727, 18.162], [5.321, 2.75, 23.905], [3.567, 5.148, 21.9], [8.713, 7.429, 18.006], [6.926, 0.992, 18.161], [7.069, 5.15, 21.897], [3.57, 2.426, 22.092], [5.319, 5.191, 23.855], [3.57, 3.898, 23.483], [8.823, 2.75, 23.909], [1.818, 1.315, 22.377], [10.358, 0.861, 17.976], [5.321, 8.001, 23.906], [7.071, 3.897, 23.481], [1.821, 5.192, 23.862], [6.942, 2.629, 14.252], [6.729, 1.602, 15.762], [8.803, 5.754, 16.492], [3.983, 0.585, 18.041], [3.724, 3.593, 18.111], [7.336, 10.347, 15.217], [2.242, 10.447, 12.477], [8.671, 9.16, 14.82], [8.739, 4.682, 13.724], [3.781, 10.06, 16.453], [7.629, 7.59, 14.745], [5.713, 5.369, 15.622], [3.474, 8.377, 19.04], [2.053, 1.485, 12.236], [5.389, 7.724, 18.539], [7.214, 3.471, 18.799], [10.022, 0.182, 14.888], [5.552, 2.835, 16.628], [9.385, 8.538, 16.509], [3.666, 9.948, 12.698], [2.069, 7.381, 18.001], [0.409, 1.149, 16.142], [10.212, 4.719, 13.449], [1.078, 8.852, 18.846], [1.279, 9.235, 12.488]]}, "structure_after_r2SCAN": {"cell_angstrom": [10.5, 10.5, 29.0], "elements": "Si O Si Si Si O O O O Si O O Si O O O O O Si O O Si O O Si Si O Si O Si O O O O Si O O Si O Si O O O Si Si O Si Si Si O Si O O O Si O O O O O O O O Si O O O O O Si O O O Hf Hf Hf Hf Hf Hf O Hf O Hf O O O O O Hf Hf O O O O Hf O O O Hf O O O O O Hf O O O O Hf Hf Hf Hf O O O O O O O O Hf O Hf O O O Hf O O O O Hf O O O O Hf O Hf O O Hf O O Ta O O O O Be Ta O Ta O O O O Ta O O O O O Ta Ta Be O O", "tags": "1111011000111011111000110010011000100100011110010011110001100100001101111212212111112121222112222111121212112122121122111121122111221122222212221111111111111111111111111", "positions_angstrom": [[9.288, 8.047, 11.804], [9.246, 9.464, 12.591], [6.429, 7.879, 11.676], [2.662, 7.9, 9.196], [8.864, 7.868, 6.249], [10.17, 2.132, 11.831], [3.423, 4.844, 11.941], [5.533, 2.681, 6.587], [7.373, 4.471, 5.947], [2.384, 2.802, 8.802], [1.0, 5.534, 14.266], [9.342, 3.803, 10.05], [4.935, 5.214, 11.615], [10.433, 10.126, 8.478], [3.255, 9.389, 9.06], [8.852, 1.197, 9.698], [9.212, 8.137, 10.187], [3.302, 1.635, 9.476], [7.992, 7.502, 9.306], [9.747, 3.645, 5.298], [7.304, 3.575, 8.391], [9.928, 2.061, 5.678], [5.329, 6.756, 11.992], [10.606, 7.243, 12.269], [4.35, 5.27, 8.707], [6.373, 3.944, 7.097], [2.137, 7.651, 10.677], [0.784, 9.171, 7.465], [3.167, 4.187, 8.587], [2.452, 5.194, 13.281], [1.21, 4.074, 12.53], [6.188, 0.344, 5.568], [8.029, 0.079, 7.413], [1.421, 7.861, 8.151], [1.225, 2.624, 11.655], [2.064, 2.247, 7.339], [4.922, 0.519, 7.921], [6.558, 2.783, 12.542], [10.311, 8.581, 6.328], [8.949, 4.845, 6.08], [3.718, 6.763, 8.786], [2.574, 6.85, 13.092], [7.871, 7.272, 12.279], [8.51, 4.537, 8.914], [4.079, 0.251, 9.284], [1.906, 10.106, 6.782], [2.13, 1.106, 6.206], [9.014, 2.392, 10.756], [5.07, 1.144, 6.42], [5.334, 5.141, 7.438], [5.089, 10.523, 12.317], [6.14, 9.269, 12.459], [4.758, -0.04, 10.728], [7.947, 5.91, 9.523], [7.746, 10.481, 5.808], [3.649, 1.097, 5.622], [9.071, 6.394, 5.574], [5.206, 4.98, 10.043], [5.918, 4.245, 12.459], [9.815, 1.931, 7.307], [0.899, 1.515, 5.207], [5.556, 1.543, 12.578], [9.45, 4.824, 7.636], [9.256, 0.728, 8.246], [8.181, 7.773, 7.734], [7.981, 8.925, 5.368], [3.455, 4.643, 14.476], [7.545, 2.506, 11.346], [8.751, 1.072, 5.09], [1.671, 7.844, 12.213], [6.652, 8.074, 10.064], [1.346, 2.975, 10.045], [2.495, 5.935, 16.692], [7.588, 9.55, 23.068], [4.547, 5.046, 16.033], [9.338, 6.966, 21.969], [5.836, 1.714, 21.967], [3.97, 5.293, 19.358], [5.836, 6.963, 21.97], [0.626, 6.996, 17.796], [5.87, 2.897, 18.337], [6.037, 9.514, 19.502], [9.312, 2.714, 18.05], [5.629, 1.02, 15.237], [2.335, 10.844, 23.438], [2.389, 1.143, 19.851], [0.591, 5.557, 21.49], [2.275, 4.326, 19.638], [0.587, 9.552, 23.069], [2.336, 6.964, 21.974], [0.584, 10.806, 21.485], [9.492, 9.395, 19.19], [5.679, 1.492, 19.807], [4.085, 10.801, 21.483], [0.587, 4.3, 23.071], [7.588, 2.827, 21.679], [2.334, 3.15, 23.494], [7.355, 6.798, 17.796], [7.961, 6.177, 14.532], [9.331, 1.52, 19.772], [9.301, 6.431, 19.784], [9.338, 8.401, 23.496], [9.129, 2.547, 16.086], [5.836, 10.842, 23.44], [7.417, 5.619, 19.427], [0.588, 8.082, 21.679], [1.154, 3.371, 15.712], [2.876, 8.781, 16.133], [9.335, 10.843, 23.444], [4.102, 10.61, 19.364], [9.338, 1.714, 21.968], [4.087, 9.55, 23.067], [0.636, 10.644, 19.343], [2.337, 8.404, 23.497], [10.502, 4.313, 18.045], [5.381, 8.965, 16.38], [7.589, 10.8, 21.483], [4.086, 8.076, 21.682], [2.57, 0.91, 15.589], [5.818, 6.868, 19.837], [4.542, 6.608, 17.609], [7.758, 10.512, 19.227], [0.586, 2.834, 21.676], [0.784, 5.6, 19.42], [2.447, 6.835, 19.698], [7.588, 8.077, 21.68], [9.334, 5.592, 23.44], [0.664, 5.284, 16.183], [5.739, 4.314, 19.761], [7.61, 9.203, 17.649], [5.837, 3.15, 23.493], [4.083, 5.549, 21.487], [9.235, 7.91, 17.423], [7.46, 1.456, 17.752], [7.584, 5.551, 21.485], [4.086, 2.827, 21.68], [5.835, 5.592, 23.443], [4.085, 4.299, 23.07], [9.338, 3.151, 23.496], [2.334, 1.716, 21.965], [10.871, 1.268, 17.639], [5.837, 8.401, 23.494], [7.587, 4.298, 23.068], [2.337, 5.593, 23.45], [7.408, 2.759, 13.922], [7.289, 1.992, 15.591], [9.308, 6.173, 16.124], [4.372, 0.773, 17.5], [4.213, 3.949, 17.779], [7.969, 10.758, 15.062], [2.44, 10.628, 12.842], [9.305, 9.678, 14.518], [9.042, 4.903, 13.538], [4.246, 10.397, 15.734], [8.261, 8.108, 14.779], [6.145, 5.822, 15.194], [4.037, 8.704, 18.651], [2.19, 1.547, 12.312], [5.913, 8.172, 18.039], [7.77, 3.894, 18.49], [10.554, 0.749, 14.37], [6.132, 3.37, 16.313], [10.181, 9.113, 16.155], [3.932, 10.274, 13.479], [2.605, 7.777, 17.618], [0.873, 1.584, 15.798], [10.49, 4.847, 13.281], [1.702, 9.279, 18.552], [1.638, 9.358, 12.67]]}, "run_times": ["melt and quench of 2 cells with the learned potential PET-MAD, 64 runs (169 atoms): 2,091 to 5,476 s each on 4 vCPUs (AMD EPYC, Intel Xeon).", "r²SCAN relaxation, 128 runs (169 atoms): 141 to 1,250 s each on 16 vCPUs (AMD EPYC, Intel Xeon).", "HSE06 single point, 4 runs (169 atoms): 439 to 1,078 s each on 16 vCPUs (AMD EPYC, Intel Xeon)."]}